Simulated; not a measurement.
{"formula": "ScRhAl5", "space_group": "P4/mmm", "property": "orbital make-up of the electronic states", "method": {"name": "r²SCAN, with Löwdin's projections of the states", "program": "our DFT code", "known_error": "In our tests on 61 crystals, our DFT code and VASP agreed within 0.05 eV on a centre and 1 point on a share nine times in ten, but another choice of orbitals often changes a share by 10 to 60% of itself, and typically moves a centre by 0.1 eV, or by 0.3 for an early metal's d and 0.7 for a metal's p."}, "notes": ["Our DFT code projects the states on free atoms' orbitals, made orthogonal by Löwdin's method, and our own script averages over energy, so counts and shares are approximate.", "A shell's centre is the mean energy of the middle 80% of its filled states, over all its element's atoms, and its marks are the means around their 10% and 90% points. Its count includes its share of the bonds, so a formally empty shell has one too.", "Energies are from the Fermi level, and states are counted down to −12 eV, or −17 for Sc 3d and Al 3p. A shell may have gaps between its marks, so its centre is a mean and needn't be a level. Weight in a distant band can pull a mark far out, and the centre too.", "Densities of states are of both spins, and are converged to about 5%, except beside narrow peaks and in dips. Those at the Fermi level are averaged over about 0.1 eV, so beside a steep edge they take in its tail.", "The rest of the states lies in shells that aren't named, such as most elements' outer s, or in no orbital, as between the atoms. Most metals' empty p shells aren't projected on, so their neighbours' counts and shares take in part of that weight.", "The d shell of Sc is wide enough to take in part of the neighbours' states, so its weight in the filled states and at the Fermi level can be too high."], "structure": {"cell": {"a": 4.194, "c": 6.712}, "sites": [["Sc", "1a", 0, 0, 0], ["Rh", "1b", 0, 0, 0.5], ["Al", "1c", 0.5, 0.5, 0], ["Al", "4i", 0, 0.5, 0.2973]], "relaxed_in": "r²SCAN", "starting_structure": "a calculated one from the Open Quantum Materials Database"}, "values": {"filled_shells": {"Sc 3d": {"electrons_per_atom": 2.2, "centre_eV": -2.15, "lower_mark_eV": -5.4, "upper_mark_eV": -0.4}, "Rh 4d": {"electrons_per_atom": 8.5, "centre_eV": -3.59, "lower_mark_eV": -5.3, "upper_mark_eV": -1.7}, "Al 3p": {"electrons_per_atom": 2.1, "centre_eV": -3.64, "lower_mark_eV": -7.5, "upper_mark_eV": -0.9}}, "states_at_the_fermi_level_per_eV_per_atom": 0.3, "mean_states_per_eV_per_atom_in_ranges_from_the_fermi_level": {"−1.5 to 0 eV": 0.35, "−0.3 to 0 eV": 0.3, "0 to 0.3 eV": 0.26, "0 to 1.5 eV": 0.36}, "shares_at_the_fermi_level_percent": {"Al 3p": 49, "Sc 3d": 27, "Rh 4d": 13, "the rest": 10}, "states_at_the_fermi_level_per_eV_per_atom_of_its_element": {"Sc 3d": 0.57, "Rh 4d": 0.28, "Al 3p": 0.2}}, "ground_state": {"method": "r²SCAN", "program": "our DFT code", "energy_above_hull_meV_per_atom": 0, "magnetic_order": "none"}, "notes_on_the_results": {"notes": ["Within 1.5 eV of the Fermi level the density of states, per eV and atom and averaged over about 0.1 eV, is highest (0.60) at the upper end of that range. Within 1.5 eV of the Fermi level it is lowest (0.24) at +0.30 eV."]}, "run_times": {"this_property": ["Our DFT code, r²SCAN single point with density of states (7 atoms, 486 k-points, 2,560-point k-mesh for the density of states): 22 s on 4 vCPUs (AMD EPYC)."]}}